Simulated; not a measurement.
{"formula": "VPO4", "space_group": "Cmcm", "property": "lattice thermal conductivity", "of": {"temperature_K": 600}, "method": {"name": "the phonons' Boltzmann equation with three-phonon, four-phonon and isotope scattering but none by spins, and wave-like tunnelling between branches, on forces from r²SCAN+U", "program": "The DFT code, phono3py 4.13 and FourPhonon 1.3, with our own scripts for the force constants", "known_error": "In our test of r²SCAN near 300 K on 44 crystals that are bonded in three dimensions, it lay typically 13% above single crystals' measured values and 50% above polycrystals', and one in ten was off by a factor of 2. None of those was a metal or a magnet, or held hydrogen."}, "notes": ["The conductivity is a mean over directions, for the perfect lattice as it is at 0 K, whether or not that survives to this temperature.", "The force constants were fitted to the forces in 58 randomly displaced supercells, with Born charges found by perturbation theory with PBEsol+U, on the crystal as relaxed in that, with a U of 2.4 eV on V.", "The forces are those of the antiferromagnetic state that was calculated, at 0 K. Heat that the spins carry is left out, and so is their scattering of phonons. That scattering would lower the lattice's part, above all where the spins are disordered. In our test at 300 K, MnF₂, MnO and MnTe, and NiO and Fe₂O₃ with a U, came out at 0.7 to 1.4 times their measured conductivities, but Cr₂O₃ at 3.4 times.", "The strongest bonds set the cubic forces' share, which says little of a loosely held atom.", "The carriers' medians are weighted by the heat that each mode carries, and that of the free path needn't be the product of the other two. These medians follow whichever modes still carry the heat, so more scattering can raise them.", "Branches are counted from the lowest at each wavevector.", "The phonons' mesh has 630 wavevectors, and a listed mode's share of the heat is that of all its equivalent wavevectors together. The modes nearest Γ also stand for the longer waves that the mesh misses, so their shares, and those of the lowest frequencies, depend on the mesh.", "Tunnelling between branches is in the conductivity, and is left out of the shares of the heat and of the medians.", "The grains' walls are taken to scatter every phonon. The values by axis within one grain have the bulk crystal's tunnelling.", "An element's sites are numbered in the order in which the structure lists them.", "The heat capacity and the diffusivity too are the vibrations' alone.", "Wavevectors q are in the reciprocal axes of the conventional cell. After ≡ comes the shortest equivalent one.", "The remaining notes are on the crystal's structure and ground state.", "In our tests on oxides, the gap in r²SCAN with a U missed measured ones by 0.5 eV on average, and was about as often too wide as too narrow.", "r²SCAN+U can choose the wrong magnetic order, or give one to a crystal that really has none."], "structure": {"cell": {"a": 5.25, "b": 7.811, "c": 6.296}, "sites": [["V", "4a", 0, 0, 0], ["P", "4c", 0, 0.3504, 0.25], ["O", "8f", 0, 0.2438, 0.0483], ["O", "8g", 0.2431, 0.4659, 0.25]], "relaxed_in": "r²SCAN+U (U = 1 eV on V)", "starting_structure": "a measured one from the Crystallography Open Database"}, "values": {"conductivity_W_per_m_K": 9.8, "conductivity_by_axis_W_per_m_K": {"a": 12, "b": 9.1, "c": 8.5}, "isotopically_pure_conductivity_W_per_m_K": 9.8, "conductivity_in_100_nm_grains_W_per_m_K": 7.3, "conductivity_by_axis_within_one_100_nm_grain_W_per_m_K": {"a": 9.2, "b": 6.3, "c": 6.5}, "frequency_below_which_heat_is_carried_in_100_nm_grains_cm-1": {"50%": 131, "90%": 312}, "percent_of_heat_by_the_lowest_three_branches_in_100_nm_grains": 66, "lattice_thermal_diffusivity_mm2_per_s": 3.0, "isochoric_heat_capacity_MJ_per_m3_K": 3.32, "heat_carriers": {"median_free_path_nm": 18, "median_speed_km_per_s": 4.0, "median_lifetime_ps": 4.3, "percent_of_heat_capacity_that_carries_half_the_heat": 1.6}, "frequency_below_which_heat_is_carried_cm-1": {"50%": 113, "90%": 278}, "percent_of_heat_by_frequency_cm-1": {"0 to 50": 18, "50 to 100": 27, "100 to 150": 24, "150 to 200": 13, "200 to 250": 6, "250 to 300": 5, "300 to 350": 2, "350 to 400": 2, "over 400": 4}, "percent_of_heat_by_branch": {"1": 28, "2": 23, "3": 23, "4": 5, "5": 3, "6": 3, "7 to 36": 16}, "modes_that_carry_the_most_heat": [{"branch": 3, "at": "q = (0, 1/5, 0)", "equivalent_wavevectors": 2, "frequency_cm-1": 59, "speed_km_per_s": 6.8, "lifetime_ps": 23, "percent_of_heat": 2.4}, {"branch": 1, "at": "q = (1/9, 0, 1/7)", "equivalent_wavevectors": 4, "frequency_cm-1": 40, "speed_km_per_s": 3.9, "lifetime_ps": 44, "percent_of_heat": 2.2}, {"branch": 3, "at": "q = (1/9, 0, 0)", "equivalent_wavevectors": 2, "frequency_cm-1": 65, "speed_km_per_s": 9.1, "lifetime_ps": 15, "percent_of_heat": 2.1}, {"branch": 3, "at": "q = (1/9, 1/5, 0)", "equivalent_wavevectors": 4, "frequency_cm-1": 86, "speed_km_per_s": 7.9, "lifetime_ps": 9.1, "percent_of_heat": 2.0}, {"branch": 1, "at": "q = (1/9, 1/5, 0)", "equivalent_wavevectors": 4, "frequency_cm-1": 49, "speed_km_per_s": 4.4, "lifetime_ps": 30, "percent_of_heat": 2.0}, {"branch": 3, "at": "q = (0, 0, 1/7)", "equivalent_wavevectors": 2, "frequency_cm-1": 48, "speed_km_per_s": 6.2, "lifetime_ps": 25, "percent_of_heat": 1.9}, {"branch": 1, "at": "q = (0, 1/5, 1/7)", "equivalent_wavevectors": 4, "frequency_cm-1": 45, "speed_km_per_s": 4.2, "lifetime_ps": 28, "percent_of_heat": 1.7}, {"branch": 1, "at": "q = (1/9, 0, 0)", "equivalent_wavevectors": 2, "frequency_cm-1": 30, "speed_km_per_s": 4.2, "lifetime_ps": 53, "percent_of_heat": 1.7}], "heat_capacity_weighted_anharmonic_linewidth_percent_of_frequency": 2.0, "cubic_forces_at_classical_thermal_displacements_percent_of_harmonic": 18, "four_phonon_percent_of_heat_carrying_phonons_scattering": 7, "tunnelling_percent_of_conductivity": 5}, "ground_state": {"method": "r²SCAN+U", "program": "dft", "energy_above_hull_meV_per_atom": 0, "magnetic_order": "antiferromagnetic"}, "notes_on_the_results": {"notes": ["The conductivity would be 8% higher without four-phonon scattering, and unchanged in the relaxation-time approximation.", "Our own correction for the longest sound waves, which phono3py's mesh samples poorly, gives 12% of the conductivity.", "Tunnelling isn't calculated again for the mean values without four-phonon scattering, with one isotope of each element and in grains, but is held at 0.46 W/(m K).", "By the fitted force constants, the lowest optical mode at Γ is 196 cm⁻¹, moving the atoms mostly along c, with 67% of its kinetic energy on O (63% on O1) and 33% on P; and the lowest mode of the waves that double the cell, at the zone-boundary point q = (1, 0, 0) ≡ (0, 1, 0), is 107 cm⁻¹, moving the atoms mostly along a, with 53% of its kinetic energy on V, 31% on O (30% on O2) and 17% on P.", "A separate calculation of its harmonic spectrum, by frozen waves, found no imaginary mode at its own wavevectors."]}, "run_times": {"this_property": ["Drawing of randomly displaced supercells: 3 s on 4 vCPUs (Intel Xeon).", "r²SCAN+U single point, 62 runs (spin-polarised): from 32 s (72 atoms, 2×2×2 k-mesh) to 3.2 min (120 atoms, 12 k-points) on 16 vCPUs, summing to 95 min.", "PBEsol+U single point, 4 runs (24 atoms, spin-polarised): from 9 s (24 k-points, light settings) to 14 s (36 k-points) on 4 vCPUs (AMD EPYC), summing to 46 s.", "PBEsol+U single point (24 atoms, 144 k-points, spin-polarised): 11 s on 16 vCPUs (AMD EPYC).", "PBEsol+U search for the lowest filling of the orbitals, 2 runs (24 atoms, 12 k-points, spin-polarised, light settings): 6 to 40 s each on 4 vCPUs (AMD EPYC).", "PBEsol+U relaxation (24 atoms, 36 k-points, spin-polarised, 6 steps): 10 s on 16 vCPUs (AMD EPYC).", "PBEsol+U single point with band energies, 3 runs (24 atoms, 144 k-points, spin-polarised): from 10 s (bands at 7 k-points) to 17 s (bands at 73 k-points) on 16 vCPUs (AMD EPYC), summing to 39 s.", "PBEsol+U DFPT permittivity and Born charges with their ground state (24 atoms, 72 k-points, 288-point k-mesh for the field's response in a reduced basis, spin-polarised): 3.5 min on 16 vCPUs (AMD EPYC).", "phono3py and FourPhonon, phonon Boltzmann transport with three-phonon scattering and randomly sampled four-phonon processes, after a fit of force constants to given forces (12 atoms, 630 three-phonon q-points): 3.5 min on 16 vCPUs (AMD EPYC).", "Together these used 27 vCPU-hours."]}}